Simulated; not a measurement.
{"formula": "Mg7Cu", "space_group": "P-6m2", "property": "Bader charges", "method": {"name": "r²SCAN, with Bader's analysis of the density", "program": "our DFT code", "known_error": "In our tests on over 100 crystals, our DFT code's and VASP's mean charges of an element differed by 0.01 e in the median, and by about 0.3 e at most, in perchlorates, where our DFT code's match a calculation with all the electrons."}, "notes": ["A Bader charge is not an oxidation state: in a salt it's usually smaller, and in an alloy it also counts how the atoms share the space.", "Our own script averages the atoms' charges, and gives any maximum of the density on a bond between two like atoms of a non-metal or metalloid to those atoms.", "Electrons between the atoms, as in an electride, count as an atom's unless the density has a maximum there."], "caution": "Some of these results are doubtful; see the notes after them.", "values": {"mean_charges_e": {"Mg": null, "Cu": -2.87}, "mean_basin_volumes_Å3": {"Mg": 11.3, "Cu": 43.0}, "electrons_outside_the_atoms_per_formula_unit": null}, "structure": {"cell": {"a": 6.173, "c": 4.958}, "sites": [["Mg", "1a", 0, 0, 0], ["Mg", "3j", 0.4942, 0.5058, 0], ["Mg", "3k", 0.8338, 0.1662, 0.5], ["Cu", "1d", "1/3", "2/3", 0.5]], "relaxed_in": "r²SCAN", "starting_structure": "a calculated one from the Alexandria database"}, "ground_state": {"method": "r²SCAN", "program": "our DFT code", "energy_above_hull_meV_per_atom": 73, "magnetic_order": "none"}, "notes_on_the_results": {"notes": ["The density has maxima away from the nuclei, whose 4.42 electrons per formula unit belong to no atom.", "Some are so faint that a small change of the density could remove them. Mg has +1.04 e with them and about +0.56 without, so its charge is not settled.", "The basins leave out 25% of the cell, where the density is under 0.001 electrons per bohr³ or belongs to no atom."]}, "run_times": {"this_property": ["Our DFT code, r²SCAN single point with Bader charges (8 atoms, 640 k-points): 24 s on 4 vCPUs (AMD EPYC)."]}}